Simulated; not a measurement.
{"property": "hyperfine couplings of a paramagnetic defect, as ESR and ENDOR would see them", "host": "Hf₀.₅Zr₀.₅O₂ in hafnia's polar orthorhombic form, with Hf and Zr in alternate (001) planes", "formula": "HfZrO4", "defect": "La on a site of Zr next to Sc on a site of Hf", "symbol": "La_Zr–Sc_Hf", "charge": -1, "spin_S": "1/2", "method": "Every coupling is calculated by DFT, and not measured, in the plane-wave PAW program VASP 6.6.1 (a patched build), with the tensors as in Szász, Hornos, Marsman and Gali (Phys. Rev. B 88, 075202). Each is under its method's name: the screened hybrid HSE06; DD-PBE0, an unscreened hybrid with a share of 1/ε∞ = 0.205 of exact exchange (with ε∞ from r²SCAN in our DFT code); the meta-GGA r²SCAN; or the GGA PBEsol. With less exact exchange a trapped carrier tends to spread further. The cell has 144 sites, on r²SCAN's lattice from our DFT code, with the Γ point alone, a cutoff of 400 eV and the PAW files Hf_sv, La_GW, O, Sc_sv and Zr_sv_GW. The starting structure and the spin came from an earlier search over sites, shapes and spins, in r²SCAN and HSE06 in our DFT code. HSE06 relaxed it at that spin, aiming at forces under 0.05 eV/Å. Each method was then made self-consistent at that one structure and spin, from HSE06's orbitals. The contact term includes VASP's perturbative term for the core's polarisation at O and Sc, which VASP finds with a GGA's potential in every method. It leaves out the frozen core's polarisation at Hf, La and Zr. No quadrupole coupling is given for La and Hf, as the field gradient there depends too much on the PAW file or on spin–orbit coupling. The calculation is scalar-relativistic, with no spin–orbit coupling, and so has no g shift and no orbital term. It has no vibrations either. Nuclear spins, moments and abundances are from EasySpin's table, after Stone (IAEA INDC(NDS)-0658 and 0650).", "lab_check": "For nuclei other than transition-metal guests' own, the method passed its check against 73 measured couplings of 45 centres: HSE06's median error in a coupling's size was 7%, with 65 within 30%. DD-PBE0's was 7%, r²SCAN's 10% and PBEsol's 19%. HSE06's median error in 16 measured quadrupole couplings' sizes was 8%, and 58 of 71 centres had the point group of their source's model. Signs weren't checked, and many of the measured values were read from abstracts or from others' tables. Another 8 measured centres have no finished calculation.", "known_error": "In tests in HSE06 on a few centres, the largest coupling of the atom with the most spin changed by up to 7% in a cell twice as large (5 centres, in SiC, AlN, Si₃N₄ and HfO₂), by up to 3% with a higher cutoff and finer grids (9 centres), and by under 1% when relaxed further (10). In the first two of those tests, weaker couplings changed by up to 11% and 6%. All of those were at the Γ point. For five more centres in smaller cells of InGaZnO₄, In₂O₃ and ZnO, three of them at a mean-value point, the higher cutoff and finer grids changed none by over 4%. In narrower gaps the spin reaches further, and the errors are larger: for Se⁺ in Si, in PBEsol, 512 sites on a mesh changed the nearest Si's coupling by about 20%, and a weaker one by over a factor of two. Each PAW file was tested on a few small radicals or free ions, against all-electron X2C in PySCF in the same functional, with the coupling's operator by our own code. Each isotope below has VASP's error in a for the worst test with s-like spin, and for the worst with pure p or d spin, whose a comes from polarisation alone, where there was such a test. Those errors are percentages of the all-electron HSE06 value, and a positive one lies on the side away from zero. With p or d spin, much of r²SCAN's and PBEsol's difference from HSE06 in a is this error in the core's treatment, so b and the atoms' spins compare the functionals more fairly. The field gradients weren't tested in that way. Quadrupole couplings of B, Zn, Ga, Ge and In may be somewhat off. Searching 61 defects again, with three times the random moves, found a lower state at 7 of their 183 stable charges (4%).", "definitions": "Couplings are for H = S·A·I, with the state's whole spin S, and include the sign of the isotope's magnetic moment. The isotropic part a is the contact term. The axial part b is half of the dipolar principal value of largest size, so an axial tensor has a + 2b along its axis and a − b across it. At g = 2, 28.0 MHz splits a line by 1 mT. Vzz is the electric field gradient's principal value of largest size, and η is |Vxx − Vyy|/|Vzz|. In the methods other than HSE06, b and Vzz are from the principal values whose axes lie nearest to HSE06's. An atom's spin is the net spin, in electrons, of all the space that is nearer to it than to any other atom, so a vacancy's is shared among its neighbours. The parts by angular momentum are those within its PAW sphere, which misses much of a diffuse orbital and can take in some of a neighbour's. Places are in Å from the defect's middle. They and the axes are in the Cartesian frame of the primitive cell below. A small v is a vacancy.", "notes": ["In the search this charge was never the lowest, at any Fermi level in the gap, so it would be seen only out of equilibrium, as after light or irradiation.", "A small a of Zr is rough, and wasn't used in finding the point group. The couplings were calculated with VASP's fine grid doubled. "], "structure_in_HSE06": {"in_words": "One La lies on a 7-fold site of Zr, with 8 O at 2.30 to 2.93 Å. One Sc lies on a 7-fold site of Hf, with 7 O at 2.03 to 2.40 Å. Those two atoms are 3.74 Å apart.", "atoms_as_element_x_y_z_spin": ["La -0.08 1.30 1.35 0.03", "Sc 0.08 -1.30 -1.35 -0.01", "O -0.77 0.46 -1.92 0.00", "O 0.72 -0.73 0.55 0.55", "O 1.23 -2.66 -2.49 0.00", "O -1.29 -2.30 0.02 0.00", "O -1.48 -2.29 -2.53 0.00", "O 1.87 -0.19 -1.99 0.00", "O 1.30 2.56 2.70 0.00", "O -2.08 0.36 0.52 0.00", "O -0.82 0.38 3.41 0.00", "O 1.41 -2.65 0.12 0.39", "O -1.33 2.89 0.00 0.00", "O 1.50 2.55 -0.02 0.00", "O -1.47 2.83 2.67 0.01", "O 1.80 -0.16 3.06 0.00"]}, "spin_on_all_atoms_by_element": {"HSE06": {"Hf": 0.01, "La": 0.03, "O": 0.99, "Sc": -0.01, "Zr": -0.02}, "DD-PBE0": {"Hf": 0.01, "La": 0.03, "O": 0.99, "Sc": -0.01, "Zr": -0.02}, "r²SCAN": {"Hf": 0.01, "La": 0.03, "O": 0.99, "Sc": -0.01, "Zr": -0.02}, "PBEsol": {"Hf": 0.01, "La": 0.04, "O": 0.98, "Sc": -0.01, "Zr": -0.01}}, "isotopes": {"¹³⁹La": {"I": "7/2", "γ/2π_MHz/T": 6.061, "Q_barn": 0.2, "natural_abundance_percent": 99.91, "tests_on_radicals": {"with pure d spin": "none", "with s-like spin": {"all_electron_a_in_HSE06_MHz": 2920, "VASP's_error_percent": {"HSE06": -8, "r²SCAN": -11, "PBEsol": -17}}, "VASP's_error_in_b_in_HSE06_percent": -2}}, "⁴⁵Sc": {"I": "7/2", "γ/2π_MHz/T": 10.359, "Q_barn": -0.22, "natural_abundance_percent": 100.0, "tests_on_radicals": {"with pure d spin": {"all_electron_a_in_HSE06_MHz": -230, "VASP's_error_percent": {"HSE06": 3, "r²SCAN": -24, "PBEsol": 4}}, "with s-like spin": {"all_electron_a_in_HSE06_MHz": 1569, "VASP's_error_percent": {"HSE06": -4, "r²SCAN": 1, "PBEsol": -4}}, "VASP's_error_in_b_in_HSE06_percent": 13}}, "¹⁷O": {"I": "5/2", "γ/2π_MHz/T": -5.774, "Q_barn": -0.0256, "natural_abundance_percent": 0.038, "tests_on_radicals": {"with s-like spin": {"all_electron_a_in_HSE06_MHz": -275, "VASP's_error_percent": {"HSE06": 3, "r²SCAN": 15, "PBEsol": 6}}, "with pure p spin": {"all_electron_a_in_HSE06_MHz": -58.8, "VASP's_error_percent": {"HSE06": 5, "r²SCAN": 69, "PBEsol": 19}}, "VASP's_error_in_b_in_HSE06_percent": 2}}, "¹⁷⁷Hf": {"I": "7/2", "γ/2π_MHz/T": 1.728, "Q_barn": 3.37, "natural_abundance_percent": 18.6, "tests_on_radicals": {"with pure d spin": "none", "with s-like spin": {"all_electron_a_in_HSE06_MHz": 511, "VASP's_error_percent": {"HSE06": 10, "r²SCAN": 10, "PBEsol": 12}}, "VASP's_error_in_b_in_HSE06_percent": -7}}, "⁹¹Zr": {"I": "5/2", "γ/2π_MHz/T": -3.975, "Q_barn": -0.176, "natural_abundance_percent": 11.22, "tests_on_radicals": {"with pure d spin": {"all_electron_a_in_HSE06_MHz": 241, "VASP's_error_percent": {"HSE06": 16, "r²SCAN": 58}}, "with s-like spin": {"all_electron_a_in_HSE06_MHz": -255, "VASP's_error_percent": {"HSE06": -12, "r²SCAN": -9, "PBEsol": -10}}, "VASP's_error_in_b_in_HSE06_percent": 0}}}, "about_the_shells": "No symmetry was imposed on the runs. The approximate point group has those of the crystal's operations that keep the nearby atoms within 0.07 Å (0.2 Å in a flexible network, if its bonds match), and the main spins and their couplings within 15%, in HSE06 or on a mesh if one was run. Spins and tensors are averaged over it, since the supercell and its k-point often have less symmetry than the defect. Where they split like nuclei by more than that, the group found is too low. A shell is the nuclei of one element that lie about as far from the defect's middle and whose principal values match within about 5% of the largest, by symmetry or by chance. Its values are their mean, and its place, neighbours and axis are those of one of them. Only the defect's own atoms, those with the most spin and the most strongly coupled are given, and none that lies nearly as close to the defect's image in the next cell. The values are for one frozen structure, whose spin can be gathered on fewer atoms than ESR finds. A real centre that hops or tunnels between like distortions shows their average, and one on another of the host's sites may differ.", "approximate_point_group": "C1", "shells": [{"nucleus": "¹³⁹La", "count": 1, "role": "the defect's own", "place_Å": "-0.08 1.30 1.35", "from_the_nearest_atom_with_the_most_spin_Å": 2.31, "neighbours": "8 O at 2.30 to 2.93 Å", "spin_on_each_atom": {"HSE06": 0.032, "DD-PBE0": 0.033, "r²SCAN": 0.034, "PBEsol": 0.037}, "spin_in_its_sphere_in_HSE06": {"s": 0.004, "p": 0.019, "d": 0.008, "f": 0.005}, "isotropic_a_MHz": {"HSE06": 137, "DD-PBE0": 132, "r²SCAN": 147, "PBEsol": 94.0}, "axial_b_MHz": {"HSE06": 48.4, "DD-PBE0": 48.7, "r²SCAN": 50.7, "PBEsol": 52.6}, "principal_values_in_HSE06_MHz": [234, 89.0, 88.3], "axis_of_b_in_HSE06": "-0.34 0.86 0.39"}, {"nucleus": "⁴⁵Sc", "count": 1, "role": "the defect's own", "place_Å": "0.08 -1.30 -1.35", "from_the_nearest_atom_with_the_most_spin_Å": 2.09, "neighbours": "7 O at 2.03 to 2.40 Å", "spin_on_each_atom": {"HSE06": -0.011, "DD-PBE0": -0.01, "r²SCAN": -0.009, "PBEsol": -0.006}, "spin_in_its_sphere_in_HSE06": {"s": -0.002, "p": -0.002, "d": -0.01}, "isotropic_a_MHz": {"HSE06": -16.7, "DD-PBE0": -15.4, "r²SCAN": -15.2, "PBEsol": -9.74}, "core's_part_of_a_in_HSE06_MHz": 1.41, "axial_b_MHz": {"HSE06": 1.17, "DD-PBE0": 1.13, "r²SCAN": 0.97, "PBEsol": 0.91}, "principal_values_in_HSE06_MHz": [-18.4, -17.2, -14.3], "axis_of_b_in_HSE06": "0.09 0.60 0.80", "quadrupole_coupling_eQVzz/h_MHz": {"HSE06": -6.47, "DD-PBE0": -6.42, "r²SCAN": -6.46, "PBEsol": -6.13}, "η_in_HSE06": 0.93}, {"nucleus": "¹⁷O", "count": 1, "role": "the one with the most spin in HSE06", "place_Å": "0.72 -0.73 0.55", "neighbours": "1 O at 2.09 Å, 1 Sc at 2.09 Å, 1 Zr at 2.09 Å and 1 La at 2.31 Å", "spin_on_each_atom": {"HSE06": 0.546, "DD-PBE0": 0.534, "r²SCAN": 0.51, "PBEsol": 0.456}, "spin_in_its_sphere_in_HSE06": {"s": 0.011, "p": 0.472}, "isotropic_a_MHz": {"HSE06": -62.0, "DD-PBE0": -57.1, "r²SCAN": -85.9, "PBEsol": -40.5}, "core's_part_of_a_in_HSE06_MHz": 76.5, "axial_b_MHz": {"HSE06": -88.8, "DD-PBE0": -87.0, "r²SCAN": -83.4, "PBEsol": -72.2}, "principal_values_in_HSE06_MHz": [-240, 27.4, 26.1], "axis_of_b_in_HSE06": "-0.20 0.95 0.22", "quadrupole_coupling_eQVzz/h_MHz": {"HSE06": -9.4, "DD-PBE0": -9.14, "r²SCAN": -8.45, "PBEsol": -7.15}, "η_in_HSE06": 0.28}, {"nucleus": "¹⁷O", "count": 1, "place_Å": "1.41 -2.65 0.12", "from_the_nearest_atom_with_the_most_spin_Å": 2.09, "neighbours": "1 O at 2.09 Å, 1 Hf at 2.16 Å, 2 Zr at 2.18 to 2.23 Å and 1 Sc at 2.40 Å", "spin_on_each_atom": {"HSE06": 0.388, "DD-PBE0": 0.388, "r²SCAN": 0.376, "PBEsol": 0.359}, "spin_in_its_sphere_in_HSE06": {"s": 0.012, "p": 0.334}, "isotropic_a_MHz": {"HSE06": -76.1, "DD-PBE0": -71.4, "r²SCAN": -89.4, "PBEsol": -52.1}, "core's_part_of_a_in_HSE06_MHz": 54.4, "axial_b_MHz": {"HSE06": -63.5, "DD-PBE0": -63.3, "r²SCAN": -61.5, "PBEsol": -56.6}, "principal_values_in_HSE06_MHz": [-203, -12.9, -12.4], "axis_of_b_in_HSE06": "-0.39 0.92 0.03", "quadrupole_coupling_eQVzz/h_MHz": {"HSE06": -6.03, "DD-PBE0": -6.01, "r²SCAN": -5.68, "PBEsol": -5.2}, "η_in_HSE06": 0.31}, {"nucleus": "¹⁷⁷Hf", "count": 1, "place_Å": "2.80 -3.61 -1.24", "from_the_nearest_atom_with_the_most_spin_Å": 3.98, "neighbours": "7 O at 2.03 to 2.26 Å", "spin_on_each_atom": {"HSE06": 0.007, "DD-PBE0": 0.007, "r²SCAN": 0.006, "PBEsol": 0.008}, "spin_in_its_sphere_in_HSE06": {"p": 0.002, "d": 0.004}, "isotropic_a_MHz": {"HSE06": 14.5, "DD-PBE0": 14.3, "r²SCAN": 12.1, "PBEsol": 9.51}, "axial_b_MHz": {"HSE06": 4.2, "DD-PBE0": 4.29, "r²SCAN": 4.25, "PBEsol": 4.51}, "principal_values_in_HSE06_MHz": [22.9, 10.4, 10.2], "axis_of_b_in_HSE06": "0.77 -0.23 -0.59"}, {"nucleus": "⁹¹Zr", "count": 1, "place_Å": "2.56 -1.28 1.38", "from_the_nearest_atom_with_the_most_spin_Å": 2.09, "neighbours": "7 O at 2.03 to 2.28 Å", "spin_on_each_atom": {"HSE06": -0.016, "DD-PBE0": -0.015, "r²SCAN": -0.015, "PBEsol": -0.011}, "spin_in_its_sphere_in_HSE06": {"s": -0.003, "p": -0.001, "d": -0.012}, "isotropic_a_MHz": {"HSE06": 14.9, "DD-PBE0": 14.2, "r²SCAN": 12.5, "PBEsol": 10.8}, "axial_b_MHz": {"HSE06": -0.56, "DD-PBE0": -0.56, "r²SCAN": -0.56, "PBEsol": -0.63}, "principal_values_in_HSE06_MHz": [15.9, 14.9, 13.8], "quadrupole_coupling_eQVzz/h_MHz": {"HSE06": 38.1, "DD-PBE0": 38.2, "r²SCAN": 38.2, "PBEsol": 38.8}, "η_in_HSE06": 0.51}, {"nucleus": "¹⁷O", "count": 1, "place_Å": "-1.47 2.83 2.67", "from_the_nearest_atom_with_the_most_spin_Å": 4.68, "neighbours": "1 Zr at 2.11 Å, 2 Hf at 2.13 to 2.25 Å and 1 La at 2.46 Å", "spin_on_each_atom": {"HSE06": 0.013, "DD-PBE0": 0.014, "r²SCAN": 0.02, "PBEsol": 0.026}, "spin_in_its_sphere_in_HSE06": {"s": 0.001, "p": 0.012}, "isotropic_a_MHz": {"HSE06": -3.37, "DD-PBE0": -3.21, "r²SCAN": -4.39, "PBEsol": -2.52}, "core's_part_of_a_in_HSE06_MHz": 1.99, "axial_b_MHz": {"HSE06": -2.4, "DD-PBE0": -2.53, "r²SCAN": -3.46, "PBEsol": -4.23}, "principal_values_in_HSE06_MHz": [-8.16, -0.98, -0.97], "axis_of_b_in_HSE06": "-0.59 0.61 0.54", "quadrupole_coupling_eQVzz/h_MHz": {"HSE06": -1.57, "DD-PBE0": -1.55, "r²SCAN": -1.51, "PBEsol": -1.34}, "η_in_HSE06": 0.76}, {"nucleus": "¹⁷O", "count": 1, "place_Å": "3.29 -4.59 0.59", "from_the_nearest_atom_with_the_most_spin_Å": 4.64, "neighbours": "2 Zr at 2.04 to 2.17 Å and 1 Hf at 2.14 Å", "spin_on_each_atom": {"HSE06": 0.015, "DD-PBE0": 0.017, "r²SCAN": 0.023, "PBEsol": 0.03}, "spin_in_its_sphere_in_HSE06": {"p": 0.013}, "isotropic_a_MHz": {"HSE06": -2.36, "DD-PBE0": -2.27, "r²SCAN": -3.7, "PBEsol": -1.67}, "core's_part_of_a_in_HSE06_MHz": 2.25, "axial_b_MHz": {"HSE06": -2.8, "DD-PBE0": -3.02, "r²SCAN": -3.87, "PBEsol": -4.79}, "principal_values_in_HSE06_MHz": [-7.97, 0.51, 0.37], "axis_of_b_in_HSE06": "0.71 -0.69 -0.15", "quadrupole_coupling_eQVzz/h_MHz": {"HSE06": 1.38, "DD-PBE0": 1.31, "r²SCAN": 1.11, "PBEsol": 0.88}, "η_in_HSE06": 0.81}], "agreement_between_methods": {"about": "Each is against HSE06. The overlap is 1 − Σ|s − s′|/Σ(|s| + |s′|) over all atoms, and is 1 where their spins are the same. The counts and the mean are over the shells above that have a principal value of 5 MHz or more in HSE06, and the mean is of the changes' sizes, in the principal value whose axis lies nearest to that of HSE06's largest. DD-PBE0 has nearly HSE06's share of exact exchange in this host, so their agreement is little test.", "DD-PBE0": {"overlap_of_the_atoms'_spins": 0.99, "shells_with_the_same_sign_of_a": "8 of 8", "same_strongest_shell": true, "mean_change_in_the_largest_principal_value_percent": 3}, "r²SCAN": {"overlap_of_the_atoms'_spins": 0.95, "shells_with_the_same_sign_of_a": "8 of 8", "same_strongest_shell": true, "mean_change_in_the_largest_principal_value_percent": 17}, "PBEsol": {"overlap_of_the_atoms'_spins": 0.89, "shells_with_the_same_sign_of_a": "8 of 8", "same_strongest_shell": false, "mean_change_in_the_largest_principal_value_percent": 27}}, "host_crystal": {"space_group": "Pc", "primitive_cell_Å": ["0.0000 5.0511 0.0000", "-0.0077 0.0000 5.0781", "5.2654 0.0000 -0.0080"], "supercell_matrix": [[-2, 1, -1], [1, -2, -1], [-1, -2, 1]], "nearest_image_Å": 12.5}, "run_times": ["a rough start in PBEsol or PBEsol+U, an HSE06 relaxation, and the couplings in HSE06 and then in the three other methods, in VASP (144 atoms): 8,455 s on 16 vCPUs (Intel Xeon)."]}